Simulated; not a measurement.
{"formula": "RuSi4P4", "space_group": "P1", "property": "surface energy and band edges", "of": {"face": "(1 0 1)", "terminations": ["half a plane of P, with P at 0.64 Å and Si at 0.88 Å beneath it as cut", "half a plane of P, with Si at 0.39 Å beneath it as cut"]}, "method": {"name": "r²SCAN on a slab, with HSE06 for the band edges that are marked so", "program": "dft", "known_error": "In our tests on ten faces, ionisation energies were on average 0.4 eV off in HSE06 and 0.8 in r²SCAN, and up to 1.1 and 1.7 too low (MgO), and seven faces' affinities 0.3 and 0.4 eV off on average, and up to 0.9 and 1.2; the surface energy is untested."}, "notes": ["The band edges given are the crystal's own.", "Broken Si–P bonds may be left dangling, and a face that rebonds can have a far lower energy and other band edges.", "The surface stress is rough: in our test on one face of a metal, it went from 0.8 to 1.9 N/m with the mesh and the thickness.", "The cut leaves half of one plane on each side, and a face that ends in a whole plane can have very different values.", "The cut breaks 11.4 Si–P (2.27 to 2.32 Å) and 2.8 Ru–P (2.41 Å) bonds per nm², for the two new faces together.", "The slab's two sides differ, so its energy and stress are their means, and any pair of numbers is in the order of the terminations.", "The slab is bare and stoichiometric. A learned potential (PET-OMat) chose its cut and starting positions, from which r²SCAN relaxed it, with its middle held. A reconstruction may have been missed.", "The remaining notes are on the crystal's structure and ground state.", "The gap in r²SCAN is typically 20 to 30% too narrow, by our tests."], "caution": "Some of these results are doubtful; see the notes after them.", "values": {"mean_surface_energy_J_per_m2": 1.47, "ionisation_energy_eV": [5.76, 5.1], "electron_affinity_eV": [4.1, 3.45], "ionisation_energy_hse06_eV": [6.22, 5.31], "electron_affinity_hse06_eV": [3.98, 3.07], "work_function_eV": [5.19, 4.54], "mean_tensile_surface_stress_averaged_over_directions_N_per_m": 2.9, "outer_atoms_move_out_from_slab_middle_A": [{"P": -0.32}, {"P": -0.04}]}, "structure": {"cell": {"a": 4.952, "b": 5.652, "c": 6.181, "alpha": 85.5, "beta": 68.24, "gamma": 70.65}, "sites": [["Ru", "1a", 0, 0, 0], ["Si", "1a", 0.2375, 0.3455, 0.4333], ["Si", "1a", 0.3599, 0.5967, 0.8812], ["Si", "1a", 0.6713, 0.777, 0.2267], ["Si", "1a", 0.845, 0.974, 0.6902], ["P", "1a", 0.1609, 0.0181, 0.3199], ["P", "1a", 0.3425, 0.2297, 0.7592], ["P", "1a", 0.6209, 0.4132, 0.1237], ["P", "1a", 0.7677, 0.6447, 0.5643]], "relaxed_in": "r²SCAN", "starting_structure": "a calculated one from the Materials Project", "slab": {"atoms": 90, "thickness_A": 21.5, "surface_cell": {"a": 5.65, "b": 12.65, "gamma": 100.5}}}, "ground_state": {"method": "r²SCAN", "program": "dft", "energy_above_hull_meV_per_atom": 0, "magnetic_order": "none"}, "notes_on_the_results": {"notes": ["Relaxing forms new P–P bonds of 2.34 Å.", "It moves Si atoms by up to 1.0 Å, so the values are of a face that has rearranged, and may no longer end as it was cut.", "The slab has next to no gap, because its faces have states of their own or charge passes between them. Moments or a larger reconstruction could open a gap and lower the energy.", "The band edges in HSE06 rest on its gap for the crystal, of 2.24 eV. In our tests on eight semiconductors of Ru or Ir, HSE06's gaps were 0.3 eV wider than measured on average, and r²SCAN's were the nearer in six.", "HSE06 was run on a mesh that is coarse for a slab with no gap, so its band edges are less sure.", "Another cut of this face gives 1.55 J/m², as the mean of its two sides.", "Another cut of this face gives 1.48 J/m², as the mean of its two sides."]}, "run_times": {"this_property": ["The learned potential PET-OMat, first guess at the structure, which DFT may not use (9 atoms): 14 s on 4 vCPUs (AMD EPYC).", "The learned potential PET-OMat, screening and relaxations of candidate slabs, 6 runs (at most 128 atoms): from 60 s (1 face) to 5.1 min (16 faces) on 16 vCPUs (AMD EPYC), summing to 11 min.", "r²SCAN single point, 45 runs: from 7 s (18 atoms, 60 k-points) to 4.2 min (90 atoms, 50 k-points, cell with vacuum) on 16 vCPUs (AMD EPYC), summing to 61 min.", "r²SCAN single point, 10 runs: from 10 s (9 atoms, 108 k-points) to 19 s (18 atoms, 48 k-points) on 4 vCPUs (AMD EPYC), summing to 2.3 min.", "r²SCAN relaxation in a fixed cell, 9 runs (cell with vacuum): from 18 s (27 atoms, 9 k-points, 10 steps) to 3.2 min (90 atoms, 21 k-points, 9 steps) on 16 vCPUs (AMD EPYC), summing to 13 min.", "HSE06 single point with band energies (9 atoms, 75 k-points, bands at 9 k-points): 15 s on 16 vCPUs (AMD EPYC).", "r²SCAN single point with band energies, 2 runs (9 atoms, bands at 1 k-point): 7 s (60 k-points) and 8 s (75 k-points) on 4 vCPUs (AMD EPYC).", "r²SCAN single point with band energies (90 atoms, 50 k-points, bands at 22 k-points, cell with vacuum): 5.4 min on 16 vCPUs (AMD EPYC).", "HSE06 single point, 3 runs (cell with vacuum): from 9.2 min (27 atoms, 16 k-points) to 35 min (54 atoms, 8 k-points) on 16 vCPUs (AMD EPYC), summing to 70 min.", "Together these used 43 vCPU-hours.", "These runs were for 12 cuts of its faces together."]}}